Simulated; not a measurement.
{"formula": "NbAg2Au8", "space_group": "C2/m", "property": "electric field gradients and quadrupole couplings", "method": {"name": "r²SCAN", "program": "dft", "known_error": "These runs use's own PAW data, which differ from the ground state's."}, "notes": ["The gradients are for atoms at rest. Vzz is the tensor's principal value of largest size. A coupling is the size of eQVzz/h, for the isotope's tabulated quadrupole moment Q (Stone, IAEA, INDC(NDS)-0833, 2021). A site's number counts its element's sites in the structure's order.", "Spin–orbit coupling is left out, which can move the gradients at and beside Au. In our tests it moved some heavy elements' by next to nothing, and Bi's in Bi₂Se₃ by over half."], "caution": "Some of these results are doubtful; see the notes after them.", "structure": {"cell": {"a": 14.781, "b": 4.1, "c": 6.594, "beta": 106.45}, "sites": [["Nb", "2a", 0, 0, 0], ["Ag", "4i", 0.2744, 0, 0.3646], ["Au", "4i", 0.0909, 0, 0.4468], ["Au", "4i", 0.1793, 0, 0.9092], ["Au", "4i", 0.3651, 0, 0.8188], ["Au", "4i", 0.455, 0, 0.2666]], "relaxed_in": "r²SCAN", "starting_structure": "a calculated one from the Alexandria database"}, "values": {"sites": {"Nb": {"Vzz_1e21_V_per_m2": 2.3, "asymmetry": 0.44, "isotope": "93Nb", "quadrupole_coupling_size_MHz": 17.8, "highest_NQR_line_MHz": 2.92}, "Ag": {"Vzz_1e21_V_per_m2": -1.06, "asymmetry": 0.29}, "Au1": {"Vzz_1e21_V_per_m2": -2.63, "asymmetry": 0.61, "Vzz_axis": "at 65° to its shortest bond (to Nb)", "isotope": "197Au", "quadrupole_coupling_size_MHz": 34.7, "highest_NQR_line_MHz": 18.4}, "Au2": {"Vzz_1e21_V_per_m2": 4.87, "asymmetry": 0.01, "Vzz_axis": "along its bonds to Au and Nb", "isotope": "197Au", "quadrupole_coupling_size_MHz": 64.4, "highest_NQR_line_MHz": 32.2}, "Au3": {"Vzz_1e21_V_per_m2": -5.73, "asymmetry": 0.35, "Vzz_axis": "at 35° to its shortest bond (to Au)", "isotope": "197Au", "quadrupole_coupling_size_MHz": 75.7, "highest_NQR_line_MHz": 38.6}, "Au4": {"Vzz_1e21_V_per_m2": -3.84, "asymmetry": 0.38, "Vzz_axis": "at 46° to its shortest bond (to Au)", "isotope": "197Au", "quadrupole_coupling_size_MHz": 50.8, "highest_NQR_line_MHz": 26.0}}}, "ground_state": {"method": "r²SCAN", "program": "dft", "energy_above_hull_meV_per_atom": 34, "magnetic_order": "none"}, "notes_on_the_results": {"notes": ["At Au1, a coarser mesh of k-points changes the gradient by 6%.", "By Löwdin's projections in the DFT code, Au2's d orbitals hold 9.73 electrons, and dxy + dx²−y² − (dxz + dyz)/2 − dz² is +0.05, with z along the axis of Vzz; Au3's d orbitals hold 9.69 electrons, and dxy + dx²−y² − (dxz + dyz)/2 − dz² is −0.04, with z along the axis of Vzz; Au4's d orbitals hold 9.69 electrons, and dxy + dx²−y² − (dxz + dyz)/2 − dz² is −0.03, with z along the axis of Vzz. These counts move charge from anions to cations, so they compare only between sites with like neighbours, and to about 0.03 electron. A positive imbalance makes Vzz more positive, but uneven p orbitals, which aren't counted, often outweigh it.", "The gradient at Au1, Au2, Au3 and Au4 is less sure than the known error says. Those of linear gold(I) were 11 to 38% too small, and those of square-planar gold(III) up to 1.9 mm/s off, most of all where the measured one is near zero.", "At Nb and Ag, a coarser mesh of k-points may change the gradient by up to a quarter, or by 0.04 × 10²¹ V/m² where it is small."]}, "run_times": {"this_property": ["r²SCAN single point with electric field gradients (11 atoms, 1,024 k-points): 72 s on 16 vCPUs (Intel Xeon).", "r²SCAN single point with electric field gradients on a coarser k-mesh as a check (11 atoms, 450 k-points): 98 s on 4 vCPUs (Intel Xeon).", "r²SCAN single point (11 atoms, 450 k-points): 21 s on 16 vCPUs (AMD EPYC).", "Together these used 31 vCPU-minutes."]}}